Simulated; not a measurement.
{"formula": "Na2Hf2SnTe6", "space_group": "C2/m", "property": "relaxed structure and formation energy", "method": {"name": "r²SCAN+rVV10", "program": "dft"}, "notes": ["A learned potential took the relaxation's first steps, and DFT finished it. No distortion of lower symmetry was looked for, except any that an order of spins or orbitals brings, so the crystal may be unstable against one.", "The values with spin–orbit coupling rest on a further run, with no atom moved. All the others leave it out.", "The hull is built from a list of measured and predicted phases of these elements, in the same method. Most of those were relaxed by a learned potential and then loosely by DFT, which in a few left the potential's cell as it was.", "In our tests the cohesive energies of 22 transition metals missed by 0.4 eV per atom on average, and a compound carries its elements' errors in proportion.", "A label such as Te1 counts that element's sites, in the structure's order.", "The formation energy is relative to bcc Na, hcp Hf, grey Sn and trigonal Te.", "Our list of phases has no other structure of this formula, so none was compared.", "Without spin–orbit coupling, a narrow gap in r²SCAN+rVV10 of a compound of Sb, Te, Hg or Tl can be too wide as well as too narrow."], "structure": {"cell": {"a": 7.335, "b": 12.841, "c": 7.691, "beta": 107.66}, "sites": [["Na", "4g", 0, 0.1552, 0], ["Hf", "4h", 0, 0.3321, 0.5], ["Sn", "2c", 0, 0, 0.5], ["Te", "4i", 0.2891, 0, 0.2723], ["Te", "8j", 0.2495, 0.1771, 0.727]], "relaxed_in": "r²SCAN+rVV10", "before_relaxation": {"source": "a calculated one from the Alexandria database", "space_group": "C2/m", "cell": {"a": 7.378, "b": 12.951, "c": 7.916, "beta": 107.36}, "sites": [["Na", "4g", 0, 0.1548, 0], ["Hf", "4h", 0, 0.3321, 0.5], ["Sn", "2c", 0, 0, 0.5], ["Te", "4i", 0.2918, 0, 0.2783], ["Te", "8j", 0.2484, 0.1786, 0.722]]}}, "values": {"formation_energy_eV_per_atom": -0.901, "energy_above_hull_meV_per_atom": 13, "cohesive_energy_eV_per_atom": 4.0, "band_gap_eV": 1.02, "gap_is_direct": false, "least_direct_gap_eV": 1.27, "density_g_per_cm3": 6.19, "volume_Å3_per_atom": 31.38, "magnetic_order": "none", "formation_energy_with_spin_orbit_eV_per_atom": -0.892, "band_gap_with_spin_orbit_eV": 0.95, "least_direct_gap_with_spin_orbit_eV": 1.22, "dimensions_of_bonding": 3, "is_polar": false, "nearest_neighbours_Å": {"Hf–Te": 2.9, "Sn–Te": 3.1, "Na–Te": 3.18}, "neighbours": {"Na": "6 Te (2 at 3.18 and 4 at 3.19 Å) [NaTe₆ octahedron, angles 81 to 103°]", "Hf": "6 Te (4 at 2.90 and 2 at 2.91 Å) [HfTe₆ octahedron, angles 84 to 94°]", "Sn": "6 Te (4 at 3.10 and 2 at 3.13 Å) [SnTe₆ octahedron, angles 86 to 94°]", "Te1": "2 Hf at 2.91 Å, 1 Sn at 3.13 Å and 2 Na at 3.19 Å", "Te2": "2 Hf at 2.90 Å, 1 Sn at 3.10 Å and 2 Na at 3.18 and 3.19 Å"}, "shortest_distances_of_other_pairs_Å": {"Na–Na": 3.98}, "lowest_mixture_of_other_formulas": [{"formula": "Na2HfTe3", "space_group": "C2/m", "share_of_atoms": 0.545, "formation_energy_eV_per_atom": -1.092, "structure_is_from": "Alexandria"}, {"formula": "HfTe2", "space_group": "P-3m1", "share_of_atoms": 0.273, "formation_energy_eV_per_atom": -0.981, "structure_is_from": "the Materials Project"}, {"formula": "SnTe", "space_group": "Fm-3m", "share_of_atoms": 0.182, "formation_energy_eV_per_atom": -0.283, "structure_is_from": "the Materials Project"}], "energy_above_that_mixture_meV_per_atom": 13}, "notes_on_the_results": {"notes": ["Through its 6 Te, Na shares edges with 3 Na, 4 Hf and 2 Sn, and corners with 4 Hf and 2 Sn. Through its 6 Te, Hf shares edges with 4 Na, 3 Hf and 3 Sn, and corners with 4 Na. Through its 6 Te, Sn shares edges with 4 Na and 6 Hf, and corners with 4 Na.", "No moments survive from a start with parallel spins.", "The band gap is indirect, from a point near k = (0.03, 0.32, 0.04) to a point near k = (0.25, 1, 0.23). The least direct gap lies at a point near k = (0, 0.5, 0). Here k is in the reciprocal axes of the conventional cell."], "on_the_method": {"known_error": "On compounds with a large volume per atom in our tests, it missed measured formation enthalpies by 0.06 eV per atom and volumes by 1.7% on average. Its competing phases and elements may have used any of our builds. Put on one zero, their energies agreed within 0.13 meV per atom in nine of ten, but about one magnetic run in fifty ended in another state."}}, "run_times": {"relaxation_and_ground_state": ["The learned potential PET-MAD, first guess at the structure, which DFT may not use (11 atoms): 9 s on 4 vCPUs (AMD EPYC).", "r²SCAN+rVV10 single point, 2 runs (11 atoms, 3×3×3 k-mesh): 12 s and 20 s (spin-polarised) on 4 vCPUs (Intel Xeon).", "r²SCAN+rVV10 single point (11 atoms, 5×5×5 k-mesh): 5 s on 16 vCPUs (AMD EPYC).", "r²SCAN+rVV10 relaxation (11 atoms, 3×3×3 k-mesh, 5 steps): 5 s on 16 vCPUs (AMD EPYC).", "r²SCAN+rVV10 single point with band energies, 2 runs (11 atoms, 3×3×3 k-mesh): 6 s (bands at 70 k-points) and 10 s (bands at 72 k-points) on 16 vCPUs.", "r²SCAN+rVV10 single point with band energies (11 atoms, 3×3×3 k-mesh, bands at 15 k-points): 17 s on 4 vCPUs (Intel Xeon).", "r²SCAN+rVV10+SOC single point with band energies (11 atoms, 3×3×3 k-mesh, bands at 14 k-points): 10 s on 16 vCPUs (Intel Xeon).", "Together these used 13 vCPU-minutes."]}}